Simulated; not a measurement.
{"material": "amorphous SiO₂/largely crystalline HfO₂ with an oxide layer of 50% Ca and 50% Sr", "family": "dipole layers between amorphous silica and largely crystalline hafnia", "design": {"dopant": "Sr", "codopant": "Ca", "share": 50}, "added_cations_1e14_per_cm2": {"Ca": 3.63, "Sr": 3.63}, "method": "Learned potentials made this structure. NEP89 quenched the two films, and PET-MAD relaxed them, and then, with every mass set to 25 u, melted the middle of the stack at 5000 K, held it at 3200 K for 4.5 ps, cooled it to 1400 K in 9 ps and then to 100 K, and relaxed it. r²SCAN at 500 eV (PAW, Γ point, dipole correction) then relaxed it for up to 12 steps, towards 0.12 eV/Å. Atoms tagged 0 stayed where the potentials put them, and those tagged 2 moved as one body. The undoped stacks' and crystalline oxides' values were calculated beforehand in the DFT code, with the same PAW files. A threshold shift is the vacuum step of a blank, which is the same stack with a layer of HfO₂, less this stack's.", "check_against_measurements": "This method missed its check: for six elements, differences between mean shifts were 0.32 V off, where 0.25 was allowed and predicting no change gives 0.44. That supports a large change's direction, and not its size. The other quantities are unchecked. No measured shift was compared for Ca. Measured with Sr alone, in other stacks: the most negative of five caps of unknown dose (Kirsch et al., Applied Physics Letters, 2008), whose shifts were 0.25 to 0.6 V in size (Sivasubramani et al., VLSI Symposium 2007).", "limits": "There is no silicon channel, gate metal or fixed charge, and the layer was put at the interface by hand. The potentials have no explicit long-range electrostatics. PET-MAD's energies favour large dipoles more than r²SCAN's do, so it probably exaggerates differences between layers. The slab's free faces can set its gap. The melt's height is fixed by an assumed volume for each oxide, which the added thickness mostly repeats.", "note": "This is one small glass. Its step scatters from glass to glass by 0.6 to 1.2 V, depending on the layer, so only the mean of many is a prediction. A state's shares are as the DFT code divides it among the atoms, and another division would give other shares.", "zero_of_the_shifts": "The blank only adds HfO₂ to HfO₂, which should shift nothing, yet its vacuum step lies 0.26 ± 0.05 V from that of the stack with no layer, for an unknown cause. So the zero of these shifts is unsure by about that much, and those from the blank were mostly more negative than the measured ones.", "threshold_shift_of_all_cells_V": {"mean": -1.178, "standard_error": 0.075, "cells": 127, "mean_from_the_stack_with_no_layer": -0.917}, "r2SCAN": {"vacuum_step_hafnia_less_silica_eV": 0.334, "slab_gap_eV": 3.886, "highest_filled_state_shares": {"O": 0.94, "Si": 0.0, "Hf": 0.05, "Ca": 0.0, "Sr": 0.01}, "lowest_empty_state_shares": {"O": 0.67, "Si": 0.17, "Hf": 0.04, "Ca": 0.08, "Sr": 0.04}, "threshold_shift_V": -0.788, "largest_force_left_eV_per_angstrom": 0.12, "dopants": {"Ca": {"effective_coordination_number": 4.49, "oxygen_bond_angstrom": 2.32, "share_of_its_oxygens_on_Si": 0.6, "share_of_its_oxygens_on_Hf": 0.73}, "Sr": {"effective_coordination_number": 4.83, "oxygen_bond_angstrom": 2.526, "share_of_its_oxygens_on_Si": 0.59, "share_of_its_oxygens_on_Hf": 0.65}}, "Si_O_Si_bridges": 40, "oxygens_on_one_Si": 16, "O_O_bonds": 0}, "structure_from_the_learned_potentials": {"cell_angstrom": [10.5, 10.5, 29.0], "elements": "O O Si Si Si O O O Si O O Si O O Si O Si O Si Si O O O O O Si O Si O O O O Si O Si Si O O Si O O O O Si O O O O O O Si O O Si O O O O O O Si O Si O Si Si O O O Si Si O O O O O O O Hf O O Hf O Hf O Hf Hf O Hf O Hf Hf O O Hf O O O Hf O O O O O O Hf O O Hf O O Hf O O Hf O Hf O Hf O Hf Hf Hf O Hf O Hf O O O Hf O O O O O O O O O Hf O O Hf O Ca Ca O Ca Sr Sr O O O Sr Ca O O O Sr", "tags": "1110001110011001101110100001111000000010001001111010111100111110101110002211112111212211122112112221222112211121111121111221221112121211221111121111111111111111", "positions_angstrom": [[1.777, 10.446, 11.656], [9.908, 0.629, 10.512], [0.767, 6.676, 10.792], [5.177, 0.056, 6.849], [10.236, 8.836, 7.235], [8.065, 0.122, 8.548], [8.229, 0.496, 14.113], [0.259, 2.138, 12.378], [7.967, 3.67, 16.224], [1.141, 4.42, 7.628], [4.697, 5.555, 5.668], [3.259, 4.895, 15.304], [1.718, 4.488, 15.694], [2.021, 5.082, 5.264], [1.091, 3.98, 6.062], [1.848, 7.849, 11.198], [2.732, 9.098, 11.719], [6.965, 6.523, 6.812], [9.092, 10.044, 9.646], [4.514, 4.141, 9.15], [0.981, 6.41, 9.195], [5.476, 10.496, 8.412], [8.052, 6.827, 9.184], [4.266, 1.364, 6.45], [8.49, 2.088, 6.819], [3.159, 6.142, 5.794], [2.283, 10.496, 5.478], [4.904, 0.102, 9.982], [0.951, 5.235, 11.459], [1.432, 2.251, 10.178], [6.058, 0.81, 10.902], [9.384, 10.019, 6.439], [2.674, 8.983, 5.992], [4.204, 9.258, 6.57], [2.622, 1.268, 6.462], [8.585, 3.684, 6.476], [8.774, 4.814, 7.656], [2.877, 6.382, 7.381], [2.681, 1.923, 9.205], [6.706, 0.15, 6.243], [2.934, 7.616, 5.11], [1.292, 8.655, 6.824], [2.923, 6.314, 14.462], [8.154, 0.487, 6.97], [1.854, 2.555, 5.884], [8.218, 9.122, 10.643], [3.281, 5.155, 9.54], [6.743, 3.49, 15.208], [3.543, 3.039, 8.442], [9.471, 7.399, 7.042], [6.201, 2.446, 11.385], [7.084, 4.106, 5.885], [10.468, 6.258, 14.289], [0.767, 1.148, 11.22], [7.691, 2.951, 11.186], [4.179, 9.344, 10.867], [10.009, 3.853, 5.629], [5.543, 4.683, 8.032], [3.049, 8.787, 13.309], [9.711, 7.059, 11.123], [8.174, 7.465, 10.678], [6.943, 7.072, 11.558], [3.696, 7.779, 14.503], [2.164, 1.002, 8.022], [9.076, 5.486, 14.35], [2.068, 5.464, 8.445], [3.823, 3.943, 14.139], [3.701, 1.144, 10.127], [5.257, 3.528, 10.446], [8.352, 6.4, 7.674], [6.032, 5.204, 6.558], [10.206, 9.215, 8.816], [9.373, 3.302, 22.245], [1.867, 10.163, 21.626], [2.143, 1.643, 20.106], [3.115, 2.121, 16.08], [8.04, 8.694, 16.88], [4.672, 1.241, 20.072], [3.309, 8.563, 22.075], [8.784, 5.117, 16.0], [5.251, 7.571, 14.236], [8.892, 8.471, 18.624], [9.951, 8.646, 23.89], [5.921, 3.639, 20.898], [1.898, 1.568, 23.551], [3.078, 1.526, 21.888], [4.982, 2.282, 14.962], [4.98, 5.713, 20.809], [9.513, 1.895, 14.07], [4.127, 3.345, 22.041], [8.684, 1.384, 22.04], [0.453, 0.242, 19.746], [3.191, 10.401, 17.804], [6.808, 4.719, 22.786], [5.892, 10.383, 20.942], [10.081, 6.709, 18.234], [9.764, 6.996, 22.004], [7.21, 7.709, 23.816], [5.935, 6.583, 22.865], [4.757, 0.455, 14.389], [9.878, 10.138, 21.75], [1.502, 3.518, 21.752], [1.978, 8.614, 23.705], [6.875, 1.882, 21.2], [0.011, 3.933, 17.99], [0.624, 6.889, 23.465], [1.721, 6.778, 21.766], [9.995, 1.895, 20.394], [6.128, 7.388, 19.862], [2.408, 5.076, 20.035], [1.89, 4.994, 23.774], [1.103, 2.65, 16.648], [9.376, 4.024, 13.58], [7.612, 3.719, 17.77], [3.969, 1.76, 18.19], [2.568, 3.402, 18.172], [8.717, 5.206, 22.006], [7.627, 8.915, 20.22], [0.997, 3.318, 19.717], [3.306, 8.402, 15.953], [1.11, 6.831, 19.728], [3.021, 5.139, 22.066], [0.509, 3.351, 23.446], [0.85, 1.338, 18.034], [8.38, 8.506, 22.411], [9.893, 1.386, 23.733], [3.629, 8.522, 18.203], [10.243, 5.1, 20.302], [5.028, 3.641, 19.083], [7.377, 10.299, 22.409], [3.836, 5.134, 18.55], [9.914, 5.177, 23.786], [9.238, 10.432, 18.653], [5.394, 8.354, 21.628], [7.409, 6.805, 21.448], [2.971, 8.158, 20.093], [3.939, 6.73, 23.126], [4.305, 10.487, 22.313], [9.134, 2.538, 15.984], [0.361, 8.679, 19.548], [8.86, 5.012, 18.722], [5.337, 9.206, 19.17], [7.595, 6.665, 18.66], [0.685, 10.236, 23.339], [7.717, 4.426, 20.316], [1.284, 4.486, 13.405], [0.781, 6.5, 16.336], [4.262, 5.065, 16.52], [2.715, 0.054, 15.354], [6.449, 9.593, 13.069], [5.909, 5.307, 12.856], [5.674, 2.603, 12.875], [2.301, 6.777, 18.044], [5.5, 1.653, 16.928], [7.739, 0.558, 16.855], [9.582, 3.886, 11.106], [4.952, 6.864, 18.235], [0.717, 1.433, 15.0], [7.723, 6.213, 14.011], [6.664, 6.818, 16.227]]}, "structure_after_r2SCAN": {"cell_angstrom": [10.5, 10.5, 29.0], "elements": "O O Si Si Si O O O Si O O Si O O Si O Si O Si Si O O O O O Si O Si O O O O Si O Si Si O O Si O O O O Si O O O O O O Si O O Si O O O O O O Si O Si O Si Si O O O Si Si O O O O O O O Hf O O Hf O Hf O Hf Hf O Hf O Hf Hf O O Hf O O O Hf O O O O O O Hf O O Hf O O Hf O O Hf O Hf O Hf O Hf Hf Hf O Hf O Hf O O O Hf O O O O O O O O O Hf O O Hf O Ca Ca O Ca Sr Sr O O O Sr Ca O O O Sr", "tags": "1110001110011001101110100001111000000010001001111010111100111110101110002211112111212211122112112221222112211121111121111221221112121211221111121111111111111111", "positions_angstrom": [[1.834, 10.454, 11.617], [9.932, 0.618, 10.506], [0.847, 6.722, 10.785], [5.177, 0.056, 6.849], [10.236, 8.836, 7.235], [8.065, 0.122, 8.548], [8.524, 0.707, 14.256], [0.321, 2.135, 12.348], [8.293, 3.941, 16.223], [1.141, 4.42, 7.628], [4.697, 5.555, 5.668], [3.665, 5.084, 15.262], [2.123, 4.757, 15.69], [2.021, 5.082, 5.264], [1.091, 3.98, 6.062], [1.944, 7.875, 11.198], [2.835, 9.137, 11.681], [6.965, 6.523, 6.812], [9.096, 10.042, 9.65], [4.52, 4.141, 9.157], [1.01, 6.447, 9.181], [5.476, 10.496, 8.412], [8.106, 6.864, 9.17], [4.266, 1.364, 6.45], [8.49, 2.088, 6.819], [3.159, 6.142, 5.794], [2.283, 10.496, 5.478], [4.956, 0.153, 9.981], [1.07, 5.279, 11.433], [1.442, 2.253, 10.146], [6.12, 0.881, 10.872], [9.384, 10.019, 6.439], [2.674, 8.983, 5.992], [4.204, 9.258, 6.57], [2.622, 1.268, 6.462], [8.585, 3.684, 6.476], [8.774, 4.814, 7.656], [2.877, 6.382, 7.381], [2.706, 1.931, 9.195], [6.706, 0.15, 6.243], [2.934, 7.616, 5.11], [1.292, 8.655, 6.824], [3.39, 6.465, 14.344], [8.154, 0.487, 6.97], [1.854, 2.555, 5.884], [8.237, 9.118, 10.658], [3.275, 5.141, 9.531], [7.088, 3.761, 15.172], [3.561, 3.043, 8.414], [9.471, 7.399, 7.042], [6.342, 2.53, 11.309], [7.084, 4.106, 5.885], [10.887, 6.435, 14.252], [0.802, 1.137, 11.195], [7.798, 3.045, 10.944], [4.23, 9.374, 10.777], [10.009, 3.853, 5.629], [5.543, 4.683, 8.032], [3.29, 8.899, 13.237], [9.795, 7.102, 11.11], [8.24, 7.452, 10.682], [7.028, 6.964, 11.526], [4.005, 8.001, 14.471], [2.164, 1.002, 8.022], [9.469, 5.707, 14.33], [2.068, 5.464, 8.445], [4.188, 4.077, 14.124], [3.747, 1.194, 10.124], [5.269, 3.53, 10.442], [8.352, 6.4, 7.674], [6.032, 5.204, 6.558], [10.206, 9.215, 8.816], [9.887, 3.571, 22.232], [2.382, 10.432, 21.614], [2.682, 1.932, 20.053], [3.512, 2.357, 16.094], [8.603, 8.957, 16.859], [5.178, 1.448, 20.034], [3.824, 8.832, 22.062], [9.169, 5.345, 15.964], [5.593, 7.94, 14.341], [9.409, 8.721, 18.617], [10.466, 8.916, 23.877], [6.436, 3.917, 20.895], [2.412, 1.837, 23.539], [3.593, 1.796, 21.876], [5.329, 2.45, 15.02], [5.516, 5.988, 20.84], [9.818, 2.094, 14.166], [4.641, 3.614, 22.028], [9.199, 1.653, 22.028], [0.967, 0.493, 19.725], [3.706, 10.603, 17.765], [7.323, 4.988, 22.773], [6.418, 10.628, 20.932], [10.599, 6.945, 18.173], [10.278, 7.266, 21.991], [7.725, 7.979, 23.804], [6.449, 6.852, 22.852], [5.045, 0.615, 14.49], [10.392, 10.407, 21.737], [2.017, 3.788, 21.739], [2.493, 8.884, 23.692], [7.387, 2.147, 21.156], [0.405, 4.087, 18.021], [1.139, 7.158, 23.452], [2.236, 7.048, 21.754], [10.547, 2.16, 20.387], [6.623, 7.63, 19.852], [2.92, 5.342, 20.026], [2.405, 5.263, 23.762], [1.516, 2.911, 16.672], [9.697, 4.208, 13.583], [7.948, 4.096, 17.761], [4.363, 1.996, 18.242], [2.987, 3.68, 18.146], [9.232, 5.476, 21.993], [8.11, 9.192, 20.194], [1.484, 3.606, 19.741], [3.417, 8.556, 15.889], [1.601, 7.068, 19.723], [3.536, 5.408, 22.053], [1.024, 3.62, 23.433], [1.397, 1.479, 17.951], [8.895, 8.775, 22.399], [10.408, 1.655, 23.72], [4.114, 8.737, 18.213], [10.744, 5.388, 20.275], [5.449, 3.89, 19.118], [7.892, 10.569, 22.396], [4.295, 5.368, 18.486], [10.428, 5.446, 23.773], [9.733, 10.695, 18.693], [5.909, 8.624, 21.615], [7.927, 7.083, 21.431], [3.485, 8.412, 20.078], [4.454, 6.999, 23.114], [4.82, 10.756, 22.3], [9.424, 2.764, 16.053], [0.875, 8.927, 19.522], [9.332, 5.278, 18.684], [5.842, 9.428, 19.123], [8.107, 6.958, 18.647], [1.2, 10.505, 23.326], [8.226, 4.697, 20.295], [1.642, 4.689, 13.393], [1.337, 6.906, 16.252], [4.692, 5.281, 16.453], [3.002, 0.285, 15.455], [6.717, 9.926, 13.168], [6.278, 5.337, 13.029], [6.02, 2.663, 12.861], [2.796, 6.995, 18.046], [5.907, 1.916, 16.951], [8.123, 0.792, 16.979], [9.739, 3.905, 11.139], [5.446, 7.085, 18.198], [1.089, 1.744, 14.991], [8.137, 6.47, 13.973], [7.163, 7.14, 16.211]]}, "run_times": ["melt and quench of 2 cells with the learned potential PET-MAD, 64 runs (160 atoms): 1,929 to 5,325 s each on 4 vCPUs (AMD EPYC, Intel Xeon).", "r²SCAN relaxation, 127 runs (160 atoms): 106 to 887 s each on 16 vCPUs (AMD EPYC, Intel Xeon).", "HSE06 single point, 4 runs (160 atoms): 398 to 723 s each on 16 vCPUs (AMD EPYC, Intel Xeon)."]}